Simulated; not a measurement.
{"molecule": "WCl5(SMe2)", "what": "How pentachloro(dimethyl sulfide)tungsten ionises, takes up an electron and breaks into ions, in the gas", "formula": "C2H6Cl5SW", "ligands": {"SMe2": "dimethyl sulfide"}, "about": "Each species is calculated as one molecule in vacuum, in its lowest form found. Molecules are chosen to fill series, and some have never been made.", "series": ["The ions of MCl5(SMe2), in the gas", "The ions of WCl5L (L neutral), in the gas", "Ions by the loss of Cl from MCl5(SMe2), in the gas", "Ions by the loss of Cl from WCl5L (L neutral), in the gas", "Ions by the loss of SMe2 from MCl5(SMe2), in the gas", "Ions by the loss of L from WCl5L (L neutral), in the gas"], "method": {"program": "PySCF 2.15.1, with density fitting. Our own code converges most of its orbitals, by direct minimisation, moves the atoms, and does some of its sums in a faster order.", "structures": "Relaxed in ωB97X-D3(BJ) and def2-TZVP (def2-SVP on C and H past 12 atoms), with core potentials beyond Kr, and with diffuse s and p functions for an anion. Differences of its forces gave the harmonic vibrations. Hirshfeld's charges and spins rest on spherical, spin-restricted Hartree–Fock atoms in their ground configurations, with fractional fillings.", "search": "A neutral's shapes, conformers and spins were searched with the learned potential OrbMol-v2, and then with DFT. Each ion was relaxed in its likely spins, first in def2-SVP, from the neutral's structure, from forms that the potential proposed and, with up to 8 atoms, from stretched and bent ones. It's the lowest form that any start reached, even if its bonds changed. Other isomers weren't searched for, and may lie lower. DFT then also relaxed WCl4(SMe2)⁻ from the potential's forms with an S–C bond of the dimethyl sulfide broken. No neutral had such a start, so an affinity to one of those forms includes the energy of its change of bonds. Whatever its spin, such a further form is given only if, with the shared terms, it's over 0.05 eV below the first in ωB97M-V, and below it in another functional too.", "energies": "Differences of single points on those structures, with all electrons and scalar relativity (X2C), in x2c-TZVPPall with diffuse s, p and d functions (on H, x2c-TZVPall with a diffuse s). Each electronic state is the lowest found in ωB97X-D3(BJ), and the other methods start from it. Open shells are unrestricted, and so is a singlet where that was found to lower it. The main method is ωB97M-V, whose VV10 term is added after convergence, and B2GP-PLYP is a double hybrid. Each species has the spin that is lowest in ωB97M-V, unless all three other functionals put another lower. PBE0, and r²SCAN more so, tend to spread a hole or an extra electron too widely, which makes such ions too stable. An anion counts only if it holds its electron, in ωB97M-V and at its own structure, since the energy of one that doesn't depends on the basis.", "shared_terms": "Every method's value includes the same spin–orbit shift, from two-component X2C with Boettger's screening, in a split-valence basis, with 30% exact and 70% non-collinear Slater exchange, whose spin part is scaled where a transition metal's spin would otherwise change. In tests that scaling itself lowered a state by up to 0.14 eV (2% of an ionisation energy), and which states had it isn't recorded. The shift can also miss much of a degenerate level's lowering, which matters most in small radicals of heavy metals. Adiabatic values and thresholds are for 0 K, with the same unscaled zero-point energies. Vertical ones have none. An affinity is positive where the anion lies below the neutral.", "neutrals_whose_search_was_refined_in_PBE0-D3(BJ)_in_dft": ["WCl5(SMe2)", "WCl5", "Me2S"]}, "checks_against_measurements": ["On 24 measured vertical ionisation energies of transition metals' compounds (d⁰ and d¹⁰ halides and oxides, metallocenes and two carbonyls), ωB97M-V is off by a mean of 0.22 eV (2.3%), which passes the limit of 5% that was set beforehand, as do its trends. It had no case like this one, so this counts as unchecked.", "On 23 measured adiabatic ionisation energies of transition metals' compounds (small oxides, carbonyls, Cp compounds and three monofluorides), ωB97M-V is off by a mean of 0.22 eV (2.9%), which passes the limit of 5% that was set beforehand, as do its trends. It had no case like this one, so this counts as unchecked.", "On 36 measured adiabatic electron affinities of transition metals' compounds (mostly oxides and carbonyls, with only two halides), ωB97M-V is off by a mean of 0.20 eV (9.8%), which passes the limit of 12% that was set beforehand, as do its trends. It had no case like this one, so this counts as unchecked.", "On 14 measured vertical detachment energies (two thirds of them of metal halides' closed-shell anions), ωB97M-V is off by a mean of 0.13 eV (2.7%), but that is too few to judge. It gave no value for 1 more. Its mean signed error is -2.0%, and its largest is 0.22 eV. Its differences between related molecules are 17% off, and 5 of the 5 that are clearly not zero have the right sign. The other methods' mean errors are PBE0-D3(BJ) 11.1% on 14, r²SCAN-D4 15.0% on 14, B2GP-PLYP-D3(BJ) 5.4% on 14, CCSD(T) 1.2% on 14.", "On 16 measured thresholds of dissociative ionisation (of halomethanes, three hydrides and three carbonyls), ωB97M-V is off by a mean of 0.25 eV (2.1%), which passes the limit of 3% that was set beforehand, as do its trends. It had no case like this one, so this counts as unchecked.", "Vertical affinities and the other thresholds have no check of their own."], "check_of_the_search": "120 of these molecules, of up to 25 atoms, were drawn at random and calculated again from other starts, with twice the search. Of 63 main-group ones, 59 kept their ionisation energies and adiabatic affinity within 0.05 eV (about 0.5% of an ionisation energy), and in 1 a value changed by over 0.2 eV or only one search found the ion. Of 57 with a transition metal, 54 kept their ionisation energies and adiabatic affinity within 0.05 eV (about 0.5% of an ionisation energy), and in none a value changed by over 0.2 eV or only one search found the ion.", "check_in_a_second_code": "Psi4 1.11 repeated ωB97M-V's single points for 56 small molecules drawn at random, from its own first guess and with no search for the electronic state. Of 99 adiabatic ionisation energies and affinities, 88 agree within 0.02 eV (about 0.2% of an ionisation energy, or 1% of an affinity), and 9 differ by over 0.1 eV. In 8 of those Psi4's total energies are the higher, as they would be if it stopped in a higher state. The median difference is 0.3 meV. ", "doubts": ["Some of these results are doubtful; see the notes after them."], "ionisation": {"vertical_ionisation_energy": {"eV": {"ωB97M-V": 8.41, "PBE0-D3(BJ)": 8.06, "r²SCAN-D4": 7.78, "B2GP-PLYP-D3(BJ)": 7.85}, "agreement": "They agree on its sign, and span 0.63 eV (7% of ωB97M-V's).", "of_which_eV": {"spin–orbit": 0.09}}, "adiabatic_ionisation_energy": {"eV": {"ωB97M-V": 8.19, "PBE0-D3(BJ)": 7.88, "r²SCAN-D4": 7.66, "B2GP-PLYP-D3(BJ)": 7.73}, "agreement": "They agree on its sign, and span 0.53 eV (6% of ωB97M-V's).", "of_which_eV": {"zero-point": 0.02, "spin–orbit": 0.08}}, "the_ion's_relaxation_from_the_neutral's_structure_in_ωB97M-V_eV": -0.22, "the_orbital_that_is_emptied_in_ωB97M-V": {"percent_on": {"W 5d": 63, "Cl 3p": 34}, "rms_radius_Å": 1.8, "without_that_electron_it_is_a": "singlet"}}, "attachment": {"vertical_electron_affinity": {"eV": {"ωB97M-V": 3.14, "PBE0-D3(BJ)": 2.88, "r²SCAN-D4": 2.69, "B2GP-PLYP-D3(BJ)": 2.82}, "agreement": "They agree on its sign, and span 0.45 eV (14% of ωB97M-V's).", "of_which_eV": {"spin–orbit": 0.09}}, "adiabatic_electron_affinity": {"eV": {"ωB97M-V": 3.43, "PBE0-D3(BJ)": 3.13, "r²SCAN-D4": 2.98, "B2GP-PLYP-D3(BJ)": 3.08}, "agreement": "They agree on its sign, and span 0.45 eV (13% of ωB97M-V's).", "of_which_eV": {"zero-point": 0.02, "spin–orbit": 0.04}}, "anion's_vertical_detachment_energy": {"eV": {"ωB97M-V": 3.66, "PBE0-D3(BJ)": 3.36, "r²SCAN-D4": 3.13, "B2GP-PLYP-D3(BJ)": 3.28}, "agreement": "They agree on its sign, and span 0.53 eV (14% of ωB97M-V's).", "of_which_eV": {"spin–orbit": 0.02}}, "the_ion's_relaxation_from_the_neutral's_structure_in_ωB97M-V_eV": -0.31, "the_extra_electron's_orbital_in_the_relaxed_anion_in_ωB97M-V": {"percent_on": {"W 5d": 67, "Cl 3p": 28}, "rms_radius_Å": 1.8, "without_that_electron_it_is_a": "doublet"}}, "breaking": {"a_threshold_is": "The least energy that an electron has to bring, for two parts at rest in their lowest forms. An ion can appear later than that, since no barrier or rate of breaking is calculated, and attachment happens only at the molecule's resonances, which aren't calculated either. A negative threshold means that the step gives out energy. To break a bond into neutrals or an ion pair, an electron usually has to excite the molecule first, which can take several eV more than the energy given. Only the breaks that are listed were calculated, and another, such as one within a ligand or the loss of H2 or HX, may need less.", "breaks": [{"parts": [{"species": "WCl4(SMe2)", "name": "tetrachloro(dimethyl sulfide)tungsten", "spins": {"WCl4(SMe2)": "triplet", "WCl4(SMe2)⁺": "doublet", "WCl4(SMe2)⁻": "doublet"}, "in_ωB97M-V_eV": {"adiabatic ionisation energy": 7.66, "adiabatic electron affinity, to WCl4(SMe2)⁻ (rearranged)": 2.33}, "notes": ["WCl4(SMe2)⁻ has 1 stretched or broken C–S bond (3.41 Å) and 1 new W–C contact at a bonding distance (2.16 Å).", "In ωB97M-V a quartet form of WCl4(SMe2)⁻ with its dimethyl sulfide whole lies 0.17 eV higher at 0 K, and gives an affinity of 2.16 eV."]}, {"species": "Cl", "name": "chlorine atom", "spins": {"Cl": "doublet", "Cl⁺": "triplet", "Cl⁻": "singlet"}, "in_ωB97M-V_eV": {"adiabatic ionisation energy": 12.99, "adiabatic electron affinity": 3.59}}], "thresholds": [{"bond dissociation energy at 0 K": "WCl5(SMe2) → WCl4(SMe2) + Cl", "eV": {"ωB97M-V": 2.49, "PBE0-D3(BJ)": 2.66, "r²SCAN-D4": 2.83, "B2GP-PLYP-D3(BJ)": 2.75}, "agreement": "They agree on its sign, and span 0.34 eV (14% of ωB97M-V's).", "of_which_eV": {"zero-point": -0.05, "spin–orbit": -0.01}}, {"dissociative ionisation": "e⁻ + WCl5(SMe2) → WCl4(SMe2)⁺ + Cl + 2 e⁻", "eV": {"ωB97M-V": 10.15, "PBE0-D3(BJ)": 10.09, "r²SCAN-D4": 10.1, "B2GP-PLYP-D3(BJ)": 10.11}, "agreement": "They agree on its sign, and span 0.06 eV (1% of ωB97M-V's).", "of_which_eV": {"zero-point": -0.04, "spin–orbit": -0.03}, "dissociation_energy_of_WCl5(SMe2)⁺_into_these_in_ωB97M-V_eV": 1.96}, {"dissociative ionisation": "e⁻ + WCl5(SMe2) → WCl4(SMe2) + Cl⁺ + 2 e⁻", "eV": {"ωB97M-V": 15.47, "PBE0-D3(BJ)": 15.63, "r²SCAN-D4": 15.86, "B2GP-PLYP-D3(BJ)": 15.64}, "agreement": "They agree on its sign, and span 0.39 eV (3% of ωB97M-V's).", "of_which_eV": {"zero-point": -0.05, "spin–orbit": 0.02}, "dissociation_energy_of_WCl5(SMe2)⁺_into_these_in_ωB97M-V_eV": 7.28}, {"dissociative attachment": "e⁻ + WCl5(SMe2) → WCl4(SMe2)⁻ (rearranged) + Cl", "eV": {"ωB97M-V": 0.16, "PBE0-D3(BJ)": 0.31, "r²SCAN-D4": 0.28, "B2GP-PLYP-D3(BJ)": 0.2}, "agreement": "They agree on its sign, and span 0.15 eV (94% of ωB97M-V's).", "of_which_eV": {"zero-point": -0.13, "spin–orbit": -0.01}, "dissociation_energy_of_WCl5(SMe2)⁻_into_these_in_ωB97M-V_eV": 3.59}, {"dissociative attachment": "e⁻ + WCl5(SMe2) → WCl4(SMe2) + Cl⁻", "eV": {"ωB97M-V": -1.1, "PBE0-D3(BJ)": -0.86, "r²SCAN-D4": -0.74, "B2GP-PLYP-D3(BJ)": -0.75}, "agreement": "They agree on its sign, and span 0.36 eV (33% of ωB97M-V's).", "of_which_eV": {"zero-point": -0.05, "spin–orbit": 0.03}, "dissociation_energy_of_WCl5(SMe2)⁻_into_these_in_ωB97M-V_eV": 2.33}, {"ion pair": "e⁻ + WCl5(SMe2) → WCl4(SMe2)⁺ + Cl⁻ + e⁻", "eV": {"ωB97M-V": 6.57, "PBE0-D3(BJ)": 6.57, "r²SCAN-D4": 6.53, "B2GP-PLYP-D3(BJ)": 6.61}, "agreement": "They agree on its sign, and span 0.08 eV (1% of ωB97M-V's).", "of_which_eV": {"zero-point": -0.04, "spin–orbit": 0.01}}]}, {"parts": [{"species": "WCl5", "name": "tungsten pentachloride", "spins": {"WCl5": "doublet", "WCl5⁺": "singlet", "WCl5⁻": "triplet"}, "in_ωB97M-V_eV": {"adiabatic ionisation energy": 8.82, "adiabatic electron affinity": 3.58}}, {"species": "Me2S", "name": "dimethyl sulfide", "spins": {"Me2S": "singlet", "Me2S⁺": "doublet"}, "in_ωB97M-V_eV": {"adiabatic ionisation energy": 8.57}, "notes": ["No form of Me2S⁻ was found that holds its electron and lies less than 1 eV above Me2S, in ωB97X-D3(BJ) and without zero-point energy."]}], "thresholds": [{"bond dissociation energy at 0 K": "WCl5(SMe2) → WCl5 + Me2S", "eV": {"ωB97M-V": 0.97, "PBE0-D3(BJ)": 1.03, "r²SCAN-D4": 0.97, "B2GP-PLYP-D3(BJ)": 1.13}, "agreement": "They agree on its sign, and span 0.16 eV (16% of ωB97M-V's).", "of_which_eV": {"zero-point": -0.07, "spin–orbit": -0.04}}, {"dissociative ionisation": "e⁻ + WCl5(SMe2) → WCl5⁺ + Me2S + 2 e⁻", "eV": {"ωB97M-V": 9.79, "PBE0-D3(BJ)": 9.58, "r²SCAN-D4": 9.3, "B2GP-PLYP-D3(BJ)": 9.54}, "agreement": "They agree on its sign, and span 0.49 eV (5% of ωB97M-V's).", "of_which_eV": {"zero-point": -0.05, "spin–orbit": 0.07}, "dissociation_energy_of_WCl5(SMe2)⁺_into_these_in_ωB97M-V_eV": 1.59}, {"dissociative ionisation": "e⁻ + WCl5(SMe2) → WCl5 + Me2S⁺ + 2 e⁻", "eV": {"ωB97M-V": 9.53, "PBE0-D3(BJ)": 9.47, "r²SCAN-D4": 9.35, "B2GP-PLYP-D3(BJ)": 9.65}, "agreement": "They agree on its sign, and span 0.30 eV (3% of ωB97M-V's).", "of_which_eV": {"zero-point": -0.11, "spin–orbit": -0.04}, "dissociation_energy_of_WCl5(SMe2)⁺_into_these_in_ωB97M-V_eV": 1.34}, {"dissociative attachment": "e⁻ + WCl5(SMe2) → WCl5⁻ + Me2S", "eV": {"ωB97M-V": -2.61, "PBE0-D3(BJ)": -2.27, "r²SCAN-D4": -2.16, "B2GP-PLYP-D3(BJ)": -2.14}, "agreement": "They agree on its sign, and span 0.47 eV (18% of ωB97M-V's).", "of_which_eV": {"zero-point": -0.09, "spin–orbit": 0.03}, "dissociation_energy_of_WCl5(SMe2)⁻_into_these_in_ωB97M-V_eV": 0.82}, {"ion pair": "e⁻ + WCl5(SMe2) → WCl5⁻ + Me2S⁺ + e⁻", "eV": {"ωB97M-V": 5.96, "PBE0-D3(BJ)": 6.17, "r²SCAN-D4": 6.22, "B2GP-PLYP-D3(BJ)": 6.38}, "agreement": "They agree on its sign, and span 0.42 eV (7% of ωB97M-V's).", "of_which_eV": {"zero-point": -0.13, "spin–orbit": 0.03}}]}], "notes": ["In ωB97M-V the lowest dissociative ionisation here is e⁻ + WCl5(SMe2) → WCl5 + Me2S⁺ + 2 e⁻, at 9.53 eV. Another is lower in r²SCAN-D4 and B2GP-PLYP-D3(BJ).", "In ωB97M-V the lowest dissociative attachment here is e⁻ + WCl5(SMe2) → WCl5⁻ + Me2S, at -2.61 eV. It's the lowest in the other methods too."]}, "structures": [{"species": "WCl5(SMe2)", "spin": "doublet", "⟨S²⟩_in_ωB97M-V": 0.76, "in_ωB97X-D3(BJ)": {"parts": [{"part": "W", "count": 1, "Hirshfeld_charge_e": 0.44, "Hirshfeld_spin": 0.74}, {"part": "Cl", "count": 2, "distances_Å": {"W–Cl": 2.321}, "Hirshfeld_charge_e": -0.19, "Hirshfeld_spin": 0.09}, {"part": "Cl", "count": 1, "distances_Å": {"W–Cl": 2.26}, "Hirshfeld_charge_e": -0.12, "Hirshfeld_spin": 0.08}, {"part": "Cl", "count": 1, "distances_Å": {"W–Cl": 2.267}, "Hirshfeld_charge_e": -0.1, "Hirshfeld_spin": -0.01}, {"part": "Cl", "count": 1, "distances_Å": {"W–Cl": 2.291}, "Hirshfeld_charge_e": -0.12, "Hirshfeld_spin": -0.01}, {"part": "SMe2", "count": 1, "distances_Å": {"W–S": 2.583}, "Hirshfeld_charge_e": 0.28, "Hirshfeld_spin": 0.02}], "angles_degrees": {"Cl–W–Cl": [90, 92, 96, 100, 164, 177], "Cl–W–S": [81, 83, 88, 89, 179]}, "zero_point_energy_eV": 2.334, "atoms_Å": "W 0.000 0.000 0.000; Cl 0.821 -1.213 -1.800; Cl -0.715 1.166 1.875; Cl -1.807 0.666 -1.182; Cl -0.810 -1.916 0.903; Cl 1.340 1.767 -0.578; C 3.486 -0.743 0.205; S 2.093 -0.722 1.331; C 2.560 0.636 2.401; H 3.568 0.218 -0.320; H 3.308 -1.546 -0.520; H 4.393 -0.954 0.786; H 2.656 1.564 1.822; H 1.769 0.749 3.151; H 3.509 0.377 2.890"}}, {"species": "WCl5(SMe2)⁺", "spin": "singlet", "spins_relaxed": ["singlet", "triplet"], "starts_relaxed": {"by the learned potential": 38, "by DFT": 6}, "in_ωB97X-D3(BJ)": {"parts": [{"part": "W", "count": 1, "Hirshfeld_charge_e": 0.57}, {"part": "Cl", "count": 1, "distances_Å": {"W–Cl": 2.261}, "Hirshfeld_charge_e": -0.03}, {"part": "Cl", "count": 3, "distances_Å": {"W–Cl": 2.248}, "Hirshfeld_charge_e": 0.0}, {"part": "Cl", "count": 1, "distances_Å": {"W–Cl": 2.2}, "Hirshfeld_charge_e": 0.06}, {"part": "SMe2", "count": 1, "distances_Å": {"W–S": 2.619}, "Hirshfeld_charge_e": 0.4}], "angles_degrees": {"Cl–W–Cl": [89, 90, 95, 97, 99, 165, 166], "Cl–W–S": [83, 178]}, "zero_point_energy_eV": 2.355, "atoms_Å": "W 0.000 0.000 0.000; Cl 0.072 0.552 -2.191; Cl 1.949 1.073 0.323; Cl -0.275 -0.051 2.222; Cl 0.830 -2.017 -0.286; Cl -2.170 -0.544 -0.223; C 0.148 3.574 -0.527; S -0.979 2.416 0.250; C -2.394 2.577 -0.841; H 0.429 3.237 -1.533; H -0.370 4.542 -0.575; H 1.032 3.674 0.113; H -2.155 2.220 -1.852; H -3.225 2.006 -0.412; H -2.663 3.641 -0.861"}}, {"species": "WCl5(SMe2)⁻", "spin": "triplet", "⟨S²⟩_in_ωB97M-V": 2.01, "spins_relaxed": ["singlet", "triplet"], "electronic_energies_of_other_low_spins_over_this_one_eV": {"singlet": {"ωB97M-V": 0.32, "PBE0-D3(BJ)": 0.32, "r²SCAN-D4": 0.31, "B2GP-PLYP-D3(BJ)": 0.31, "note": "This is a mixture of spins (⟨S²⟩ is 1.00 in ωB97M-V), so the pure singlet's gap may differ much. It's probably about twice as large."}}, "starts_relaxed": {"by the learned potential": 38, "by DFT": 4}, "in_ωB97X-D3(BJ)": {"parts": [{"part": "W", "count": 1, "Hirshfeld_charge_e": 0.3, "Hirshfeld_spin": 1.53}, {"part": "Cl", "count": 1, "distances_Å": {"W–Cl": 2.35}, "Hirshfeld_charge_e": -0.28, "Hirshfeld_spin": 0.07}, {"part": "Cl", "count": 2, "distances_Å": {"W–Cl": 2.365}, "Hirshfeld_charge_e": -0.27, "Hirshfeld_spin": 0.07}, {"part": "Cl", "count": 1, "distances_Å": {"W–Cl": 2.358}, "Hirshfeld_charge_e": -0.32, "Hirshfeld_spin": 0.13}, {"part": "Cl", "count": 1, "distances_Å": {"W–Cl": 2.379}, "Hirshfeld_charge_e": -0.27, "Hirshfeld_spin": 0.06}, {"part": "SMe2", "count": 1, "distances_Å": {"W–S": 2.542}, "Hirshfeld_charge_e": 0.12, "Hirshfeld_spin": 0.07}], "angles_degrees": {"Cl–W–Cl": [90, 92, 93, 94, 174, 175], "Cl–W–S": [87, 88, 180]}, "zero_point_energy_eV": 2.309, "atoms_Å": "W 0.000 0.000 0.000; Cl 0.921 -1.738 1.286; Cl 0.268 -1.304 -1.955; Cl -0.445 1.222 1.976; Cl 2.078 1.068 -0.316; Cl -1.167 1.643 -1.264; C -3.381 0.089 0.963; S -2.243 -1.148 0.336; C -2.959 -1.385 -1.292; H -3.060 0.339 1.980; H -3.325 0.990 0.337; H -4.396 -0.332 0.972; H -2.911 -0.444 -1.856; H -2.355 -2.142 -1.805; H -3.996 -1.733 -1.178"}}], "notes_on_the_results": {"doubts": ["ωB97M-V lies 0.35 eV outside the other functionals' range for the vertical ionisation energy (and over 0.3 eV for the adiabatic electron affinity, the anion's vertical detachment energy, the adiabatic ionisation energy and 1 threshold), so the main value is unsure. In smaller compounds of transition metals where it did so, CCSD(T) usually lay towards the others.", "The quartet of WCl4(SMe2)⁻ lies too close to its doublet to be sure of its spin."]}, "run_times": ["ωB97X-D3(BJ) relaxations of a neutral species, with its vibrations, and its single points in four functionals and with spin–orbit coupling, and its ions at that structure, its Hartree–Fock orbitals and its dipole in small fields, in PySCF (15 atoms): 2,087 s on 16 vCPUs (AMD EPYC).", "search over the ions' shapes, conformers and spins, with the learned potential OrbMol-v2, 4 runs (6 to 15 atoms): 30 to 112 s each on 4 vCPUs (AMD EPYC).", "ωB97X-D3(BJ) relaxations of a cation, with its vibrations, and its single points in four functionals and with spin–orbit coupling, in PySCF (15 atoms): 3,160 s on 16 vCPUs (AMD EPYC).", "ωB97X-D3(BJ) relaxations of an anion, with its vibrations, and its single points in four functionals and with spin–orbit coupling, in PySCF (15 atoms): 4,113 s on 16 vCPUs (AMD EPYC).", "search over shapes, conformers and spins, with the learned potential OrbMol-v2 (14 atoms): 68 s on 4 vCPUs (AMD EPYC).", "ωB97X-D3(BJ) relaxations of a neutral species, with its vibrations, and its single points in four functionals and with spin–orbit coupling, and its ions at that structure, its Hartree–Fock orbitals and its dipole in small fields, in PySCF, 2 runs (6 to 14 atoms): 1,777 to 3,336 s each on 8 vCPUs (AMD EPYC).", "ωB97X-D3(BJ) relaxations of a cation, with its vibrations, and its single points in four functionals and with spin–orbit coupling, in PySCF, 2 runs (6 to 14 atoms): 1,019 to 1,482 s each on 8 vCPUs (AMD EPYC).", "ωB97X-D3(BJ) relaxations of an anion, with its vibrations, and its single points in four functionals and with spin–orbit coupling, in PySCF, 3 runs (6 to 14 atoms): 2,728 to 3,382 s each on 8 vCPUs (AMD EPYC, Intel Xeon).", "ωB97X-D3(BJ) relaxations of a neutral species, with its vibrations, and its single points in four functionals and with spin–orbit coupling, and its ions at that structure, its Hartree–Fock orbitals and its dipole in small fields, in PySCF, 2 runs (1 to 9 atoms): 20 to 157 s each on 4 vCPUs (AMD EPYC).", "ωB97X-D3(BJ) relaxations of a cation, with its vibrations, and its single points in four functionals and with spin–orbit coupling, in PySCF, 2 runs (1 to 9 atoms): 14 to 149 s each on 4 vCPUs (AMD EPYC).", "ωB97X-D3(BJ) relaxations of an anion, with its vibrations, and its single points in four functionals and with spin–orbit coupling, in PySCF (1 atoms): 13 s on 4 vCPUs (AMD EPYC).", "ωB97X-D3(BJ) relaxations of an anion, in PySCF (9 atoms): 109 s on 4 vCPUs (AMD EPYC)."]}